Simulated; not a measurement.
{"material": "amorphous B₁O₁.₂₉N₀.₁₄ on 4H-SiC", "family": "amorphous insulators on GaN and silicon carbide", "design": {"channel": "4H-SiC", "host": "B", "guest": null, "share": 0.3, "nitrogen": 0.1}, "what": "one cell of amorphous B₁O₁.₂₉N₀.₁₄", "formula": "B56N8O72", "method": "Quenched from the melt with the learned potential PET-MAD, which also gave the vibrations, and relaxed with its cell in r²SCAN (our DFT code). The gap with vibrations is from one snapshot, so its difference from the gap at rest is noisy. A gap is at Γ. It passes over one filled level for every 20 anions, and up to as many empty ones that are spread over fewer than ten atoms. The optical permittivity is from r²SCAN in VASP.", "check_against_measurements": {"summary": "Barriers for holes were compared with 18 photoemission values from three groups, mostly of simple oxides on GaN. A change of insulator within one group's values was 0.63 eV off, against 1.03 eV for predicting no change, but among the metal oxides alone it was hardly better than predicting no change. Barriers for electrons failed the same check (1.6 eV off, no better than no change), and oxynitrides, the interface's own dipole and the other properties are unchecked.", "properties": {"barrier for holes": {"bar": "missed, with an error in a change of 0.63 eV, where 0.5 was allowed and predicting no change gives 1.03", "least_change_taken_as_resolved": "0.65 eV"}}, "failed": {"barrier for electrons": "an error in a change of 1.63 eV, against a bar of 0.50 and 1.60 for predicting no change"}}, "known_limit": "Against 12 measured cases on GaN and SiC, ten of this method's conduction edges were within about 0.8 eV, as often high as low. MgO's was about 3 eV too low, and that of an oxide of Al and Ti 1.5 eV too high. So a change in the barrier for electrons between insulators was no better than predicting none.", "caveats": ["By our own rule, a cell is partly crystallised if its cations' strongest Bragg peak is over half a perfect crystal's. Glassy ones have 0.15 to 0.4 of it, and some lie between.", "The hybrid's gaps of these glasses can miss those of real films by about 2 eV either way. Silica's is 9.9 eV against a measured 8.9 (Afanas'ev and Stesmans, 2000), and MgO's barriers on GaN are 2.3 eV for holes and 0.1 for electrons, against a measured 1.2 and 2.8 (Supardan and colleagues, 2019)."], "quench_ps": 14.1, "partly_crystallised": false, "density_g_cm3": 1.425, "optical_permittivity_zz": 1.937, "gap_ev": {"r2scan": 5.78, "hse06": 6.709, "dielectric_dependent_pbe0": 9.845, "dielectric_dependent_pbe0_with_vibrations": 9.546}, "cations": {"B": {"anions_around": 2.911, "median_bond_angstrom": 1.369}}, "largest_force_left_ev_angstrom": 0.026, "structure_from_learned_potential": {"lattice_angstrom": [[12.838, 0.0, 0.0], [0.0, 12.838, 0.0], [0.0, 0.0, 12.838]], "sites_fractional": [["B", 0.5513, 0.365, 0.9511], ["O", 0.2065, 0.9751, 0.1205], ["B", 0.7809, 0.9305, 0.24], ["O", 0.645, 0.3115, 0.4538], ["O", 0.5054, 0.4122, 0.0358], ["B", 0.6548, 0.6809, 0.4187], ["B", 0.3007, 0.468, 0.2364], ["O", 0.139, 0.1222, 0.8317], ["N", 0.3623, 0.3568, 0.81], ["O", 0.6145, 0.1933, 0.1261], ["B", 0.8772, 0.9172, 0.7972], ["O", 0.5433, 0.4572, 0.2858], ["O", 0.5948, 0.6032, 0.3825], ["O", 0.2388, 0.815, 0.7644], ["B", 0.4846, 0.6653, 0.0997], ["B", 0.6828, 0.938, 0.3409], ["O", 0.3175, 0.4949, 0.3396], ["B", 0.4021, 0.4172, 0.0641], ["O", 0.8496, 0.9023, 0.1675], ["O", 0.8334, 0.6893, 0.0602], ["B", 0.1488, 0.6047, 0.4082], ["B", 0.3495, 0.288, 0.5278], ["O", 0.5674, 0.4566, 0.5614], ["B", 0.7888, 0.8269, 0.6078], ["O", 0.1376, 0.3025, 0.7917], ["B", 0.4777, 0.5163, 0.5724], ["B", 0.8887, 0.395, 0.0684], ["B", 0.9339, 0.6042, 0.6077], ["O", 0.4632, 0.0392, 0.9371], ["B", 0.893, 0.3224, 0.8814], ["O", 0.0541, 0.9767, 0.6608], ["O", 0.9861, 0.1485, 0.674], ["O", 0.3648, 0.1729, 0.8537], ["O", 0.1424, 0.5636, 0.5096], ["B", 0.1032, 0.9955, 0.0962], ["O", 0.3857, 0.9504, 0.0818], ["O", 0.2388, 0.4056, 0.673], ["O", 0.2666, 0.5123, 0.8579], ["O", 0.5624, 0.9193, 0.028], ["B", 0.765, 0.4391, 0.2092], ["O", 0.7159, 0.3455, 0.1959], ["B", 0.3745, 0.0948, 0.926], ["O", 0.3908, 0.3183, 0.6231], ["B", 0.1186, 0.5308, 0.2227], ["O", 0.2011, 0.6984, 0.4294], ["O", 0.1933, 0.0526, 0.558], ["B", 0.146, 0.9713, 0.6077], ["B", 0.7487, 0.7289, 0.1131], ["O", 0.9462, 0.3242, 0.6557], ["O", 0.204, 0.4759, 0.1937], ["B", 0.9513, 0.8926, 0.1354], ["B", 0.9324, 0.7194, 0.0415], ["O", 0.4013, 0.5201, 0.4997], ["O", 0.6115, 0.9294, 0.4172], ["O", 0.9346, 0.8264, 0.783], ["B", 0.1933, 0.6584, 0.531], ["B", 0.3316, 0.3591, 0.7021], ["B", 0.3633, 0.4527, 0.4259], ["O", 0.2887, 0.0742, 0.9863], ["B", 0.4152, 0.2663, 0.8572], ["B", 0.7835, 0.6212, 0.2706], ["B", 0.9525, 0.2392, 0.7193], ["O", 0.976, 0.8119, 0.0692], ["B", 0.2559, 0.7437, 0.8418], ["O", 0.9947, 0.6477, 0.9916], ["N", 0.388, 0.4468, 0.1712], ["O", 0.5085, 0.7665, 0.1164], ["B", 0.4756, 0.654, 0.726], ["O", 0.139, 0.5355, 0.9872], ["O", 0.6824, 0.7874, 0.0566], ["B", 0.6614, 0.2684, 0.1602], ["O", 0.2194, 0.6963, 0.625], ["O", 0.1912, 0.8759, 0.5971], ["B", 0.3176, 0.4235, 0.8883], ["B", 0.6225, 0.5243, 0.3144], ["O", 0.8035, 0.7465, 0.6792], ["B", 0.1093, 0.0908, 0.9234], ["B", 0.5892, 0.8591, 0.4927], ["O", 0.2974, 0.1962, 0.5155], ["O", 0.227, 0.1851, 0.6836], ["O", 0.3251, 0.3998, 0.9929], ["B", 0.1496, 0.3881, 0.7263], ["O", 0.0672, 0.4535, 0.7131], ["N", 0.036, 0.5472, 0.1478], ["O", 0.3476, 0.7484, 0.8968], ["O", 0.818, 0.8114, 0.5071], ["B", 0.4817, 0.4981, 0.2094], ["O", 0.5042, 0.2768, 0.9109], ["B", 0.9879, 0.0467, 0.7056], ["O", 0.1814, 0.673, 0.8682], ["O", 0.9183, 0.0128, 0.779], ["O", 0.4418, 0.6318, 0.0082], ["O", 0.1052, 0.5685, 0.3212], ["B", 0.1941, 0.5743, 0.9062], ["B", 0.2925, 0.9992, 0.0643], ["O", 0.8233, 0.3898, 0.8248], ["N", 0.6442, 0.4034, 0.9116], ["B", 0.4703, 0.9689, 0.0181], ["B", 0.7314, 0.4005, 0.8666], ["B", 0.2142, 0.7965, 0.6626], ["O", 0.6133, 0.7541, 0.4816], ["O", 0.6044, 0.8677, 0.7562], ["O", 0.9081, 0.6474, 0.5118], ["B", 0.2383, 0.1432, 0.5864], ["B", 0.9035, 0.7449, 0.7226], ["O", 0.0277, 0.9585, 0.164], ["O", 0.4767, 0.6336, 0.8305], ["O", 0.7435, 0.9156, 0.6413], ["O", 0.5076, 0.5962, 0.1771], ["O", 0.6713, 0.9199, 0.2343], ["O", 0.3611, 0.3473, 0.4403], ["B", 0.5411, 0.8364, 0.6753], ["O", 0.9335, 0.2426, 0.8247], ["B", 0.0566, 0.577, 0.0402], ["B", 0.4224, 0.6741, 0.912], ["O", 0.8917, 0.6121, 0.2578], ["B", 0.5847, 0.8265, 0.0725], ["B", 0.1703, 0.2038, 0.7698], ["O", 0.7727, 0.9117, 0.8237], ["N", 0.9083, 0.3424, 0.9871], ["O", 0.4716, 0.5702, 0.6621], ["B", 0.7043, 0.9012, 0.7441], ["O", 0.5426, 0.89, 0.5824], ["N", 0.8641, 0.4543, 0.1554], ["B", 0.6045, 0.3802, 0.5053], ["O", 0.4785, 0.7518, 0.6843], ["B", 0.836, 0.7121, 0.4737], ["N", 0.0729, 0.049, 0.0055], ["B", 0.9765, 0.4256, 0.6645], ["O", 0.7321, 0.7006, 0.2142], ["O", 0.7902, 0.9589, 0.3451], ["N", 0.7252, 0.5196, 0.2734], ["O", 0.9659, 0.665, 0.6914], ["O", 0.9197, 0.5002, 0.6151], ["O", 0.7638, 0.6745, 0.3983], ["B", 0.9301, 0.5424, 0.1885]]}, "structure_after_r2scan": {"lattice_angstrom": [[13.507, -0.467, 0.268], [-0.467, 12.678, 0.181], [0.268, 0.181, 12.745]], "sites_fractional": [["B", 0.5511, 0.408, 0.9541], ["O", 0.2741, 0.9652, 0.1507], ["B", 0.861, 0.927, 0.2513], ["O", 0.6206, 0.4079, 0.4254], ["O", 0.4992, 0.4783, 0.0113], ["B", 0.6845, 0.69, 0.4155], ["B", 0.2944, 0.5042, 0.2141], ["O", 0.1601, 0.1024, 0.8646], ["N", 0.3495, 0.3731, 0.8028], ["O", 0.5197, 0.2723, 0.1499], ["B", 0.8627, 0.8732, 0.8158], ["O", 0.5326, 0.5161, 0.2522], ["O", 0.617, 0.6439, 0.351], ["O", 0.2202, 0.8017, 0.7213], ["B", 0.5011, 0.7186, 0.0502], ["B", 0.752, 0.9403, 0.3358], ["O", 0.3022, 0.5098, 0.3213], ["B", 0.3998, 0.4741, 0.0435], ["O", 0.9376, 0.9135, 0.1868], ["O", 0.8649, 0.7614, 0.0248], ["B", 0.1101, 0.5501, 0.3968], ["B", 0.3172, 0.3011, 0.5236], ["O", 0.5266, 0.5143, 0.5548], ["B", 0.8017, 0.7967, 0.6125], ["O", 0.1281, 0.2745, 0.8062], ["B", 0.4309, 0.5497, 0.5627], ["B", 0.8733, 0.3429, 0.1143], ["B", 0.9095, 0.5528, 0.6343], ["O", 0.501, 0.0918, 0.9486], ["B", 0.8697, 0.2481, 0.9414], ["O", 0.0482, 0.9483, 0.6858], ["O", 0.9966, 0.1169, 0.7258], ["O", 0.3819, 0.1969, 0.8667], ["O", 0.1229, 0.5174, 0.5011], ["B", 0.1739, 0.9571, 0.1306], ["O", 0.4431, 0.9775, 0.0944], ["O", 0.2177, 0.3902, 0.6789], ["O", 0.2479, 0.5192, 0.843], ["O", 0.6105, 0.9817, 0.03], ["B", 0.7481, 0.4345, 0.212], ["O", 0.6865, 0.3435, 0.2094], ["B", 0.4078, 0.1264, 0.9425], ["O", 0.366, 0.333, 0.6128], ["B", 0.1069, 0.5014, 0.2088], ["O", 0.1302, 0.6602, 0.405], ["O", 0.1684, 0.0491, 0.5675], ["B", 0.1227, 0.9575, 0.6092], ["B", 0.7825, 0.7794, 0.0841], ["O", 0.9279, 0.2796, 0.7154], ["O", 0.2026, 0.4998, 0.1711], ["B", 0.0229, 0.864, 0.1642], ["B", 0.9544, 0.7226, 0.0457], ["O", 0.3667, 0.5384, 0.4854], ["O", 0.6708, 0.9485, 0.3984], ["O", 0.9047, 0.7788, 0.8006], ["B", 0.1432, 0.6273, 0.5091], ["B", 0.3121, 0.3634, 0.6991], ["B", 0.3332, 0.4682, 0.4122], ["O", 0.3327, 0.0865, 0.011], ["B", 0.4147, 0.3012, 0.8542], ["B", 0.785, 0.6233, 0.2029], ["B", 0.9498, 0.1955, 0.7765], ["O", 0.023, 0.7771, 0.103], ["B", 0.2307, 0.7424, 0.8103], ["O", 0.981, 0.6326, 0.9981], ["N", 0.383, 0.5122, 0.1474], ["O", 0.5678, 0.7991, 0.0183], ["B", 0.4493, 0.6822, 0.704], ["O", 0.1168, 0.5251, 0.9699], ["O", 0.7314, 0.8646, 0.0603], ["B", 0.5982, 0.3108, 0.1805], ["O", 0.1679, 0.6787, 0.5957], ["O", 0.1497, 0.8638, 0.5691], ["B", 0.3079, 0.4435, 0.8767], ["B", 0.6214, 0.5628, 0.2822], ["O", 0.7835, 0.7115, 0.6846], ["B", 0.1506, 0.0554, 0.9561], ["B", 0.6344, 0.8756, 0.4746], ["O", 0.2633, 0.206, 0.5203], ["O", 0.2237, 0.165, 0.6999], ["O", 0.3268, 0.4363, 0.9814], ["B", 0.1345, 0.3625, 0.7384], ["O", 0.0541, 0.4199, 0.7278], ["N", 0.0268, 0.5148, 0.1396], ["O", 0.313, 0.7628, 0.8678], ["O", 0.8571, 0.7793, 0.5247], ["B", 0.477, 0.5634, 0.1799], ["O", 0.501, 0.3343, 0.8951], ["B", 0.9894, 0.0101, 0.7432], ["O", 0.1578, 0.6694, 0.8472], ["O", 0.9195, 0.966, 0.8146], ["O", 0.4202, 0.6976, 0.9912], ["O", 0.0826, 0.4924, 0.3156], ["B", 0.173, 0.5718, 0.8884], ["B", 0.3485, 0.01, 0.0868], ["O", 0.7871, 0.2851, 0.8904], ["N", 0.6556, 0.4085, 0.9562], ["B", 0.5181, 0.017, 0.0251], ["B", 0.7194, 0.3455, 0.9239], ["B", 0.177, 0.781, 0.628], ["O", 0.6561, 0.7718, 0.4744], ["O", 0.6094, 0.8651, 0.7349], ["O", 0.9008, 0.5979, 0.5363], ["B", 0.2176, 0.1399, 0.5966], ["B", 0.8686, 0.6986, 0.7404], ["O", 0.1111, 0.9009, 0.2027], ["O", 0.4538, 0.676, 0.8105], ["O", 0.766, 0.8901, 0.6383], ["O", 0.5145, 0.6609, 0.1402], ["O", 0.8017, 0.0129, 0.2642], ["O", 0.3239, 0.3616, 0.4327], ["B", 0.5564, 0.848, 0.6461], ["O", 0.9278, 0.1873, 0.8815], ["B", 0.044, 0.5606, 0.0336], ["B", 0.3966, 0.7139, 0.8896], ["O", 0.8857, 0.6126, 0.1968], ["B", 0.6356, 0.8798, 0.0393], ["B", 0.171, 0.1817, 0.7895], ["O", 0.7603, 0.8783, 0.8245], ["N", 0.8872, 0.2755, 0.0445], ["O", 0.4079, 0.5981, 0.6528], ["B", 0.7101, 0.8799, 0.7348], ["O", 0.5784, 0.9088, 0.5563], ["N", 0.8533, 0.4247, 0.1811], ["B", 0.5728, 0.4571, 0.4879], ["O", 0.4831, 0.7691, 0.6437], ["B", 0.845, 0.6741, 0.4976], ["N", 0.1337, 0.9984, 0.0393], ["B", 0.9624, 0.3815, 0.6979], ["O", 0.7483, 0.7141, 0.1675], ["O", 0.8112, 0.8542, 0.3247], ["N", 0.7168, 0.5357, 0.2369], ["O", 0.9182, 0.611, 0.724], ["O", 0.9067, 0.4462, 0.6425], ["O", 0.7711, 0.6432, 0.4324], ["B", 0.9238, 0.5174, 0.1783]]}, "run_times": ["r²SCAN and HSE06 on the channel's crystal in our DFT code (8 atoms): 8 s on 16 vCPUs (Intel Xeon).", "melt, quench and vibrations of the glass with PET-MAD, 6 runs (136 atoms): 3,116 to 3,662 s each on 4 vCPUs (AMD EPYC).", "r²SCAN relaxation of the glass in our DFT code, 6 runs (136 atoms): 267 to 614 s each on 16 vCPUs (AMD EPYC).", "levels of the glass in our DFT code, once with HSE06 and twice with dielectric-dependent PBE0, 6 runs (136 atoms): 263 to 459 s each on 16 vCPUs (AMD EPYC, Intel Xeon).", "melt and quench of the insulator on the channel with PET-MAD, 10 runs (306 atoms): 1,267 to 2,378 s each on 16 vCPUs (AMD EPYC).", "r²SCAN relaxation of the stack in our DFT code, 10 runs (402 atoms): 190 to 589 s each on 16 vCPUs (AMD EPYC, Intel Xeon)."]}